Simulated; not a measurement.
{"formula": "Mn3IrN", "space_group": "Pm-3m", "property": "magnetic moments under pressure", "method": {"name": "r²SCAN, from cells of slightly less and more volume with the shape and atoms relaxed, at 0 K", "program": "dft", "known_error": "In our tests of r²SCAN on three strongly magnetic metals, the net moment's fall with pressure was within 12% of the measured one in two of them, but three times too small in YFe₂, and in 29 crystals whose d ln m/d ln V was 1 or more, another meta-GGA found no magnetic order in half, and typically differed by a factor of two in the rest."}, "notes": ["r²SCAN can give V, Cr or Mn moments that are too large, or that the real metal lacks, and may then make it far too soft. In one test, on ten metals in which a third or more of the atoms were of those elements and had at least 1 μB, three bulk moduli were 24 to 43% below the measured ones, and the rest within 18%.", "The values leave out spin–orbit coupling.", "The remaining notes are on the crystal's structure and ground state.", "r²SCAN can give a metal moments that are too large, or that the real one lacks, and can choose the wrong order.", "r²SCAN's large moments on Mn made several metals' volumes over 5% too large in our tests."], "caution": "The crystal's structure or ground state is in some doubt; see the notes after the results.", "structure": {"cell": {"a": 3.93}, "sites": [["Mn", "3c", 0, 0.5, 0.5], ["Ir", "1a", 0, 0, 0], ["N", "1b", 0.5, 0.5, 0.5]], "relaxed_in": "r²SCAN", "starting_structure": "a measured one from the Crystallography Open Database"}, "values": {"log_moment_slope_with_log_volume": 0.77, "hydrostatic_bulk_modulus_GPa": 175}, "ground_state": {"method": "r²SCAN", "program": "dft", "energy_above_hull_meV_per_atom": 2, "magnetic_order": "antiferromagnetic"}, "notes_on_the_results": {"notes": ["With 2% less and more volume (steps of 0.02 in ln V), and the shape and atoms relaxed, in the same magnetic order, the pressure changes by +3.66 and −3.32 GPa, which is a bulk modulus of 175 GPa.", "The integral of the spin density's size, which is 2.30 μB per atom, changes by −1.56% when squeezed and by +1.54% when stretched, so d ln m/d ln V is 0.77.", "The remaining notes are on the crystal's structure and ground state.", "In its magnetic order, a distortion strains the crystal by up to 1.2% and shifts atoms by up to 0.05 Å, which is averaged out in the structure that is given."]}, "run_times": {"this_property": ["r²SCAN relaxation in a fixed cell, 5 runs (10 atoms, 810 k-points, spin-polarised): from 46 s to 2.2 min (both of those: 4 steps) on 16 vCPUs, summing to 6.7 min."]}}